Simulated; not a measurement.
{"formula": "RbMnPaS3", "space_group": "Cmcm", "property": "magnetic ground state among collinear orders", "method": {"name": "r²SCAN+rVV10", "program": "dft", "known_error": "On compounds of Ce, Yb and the actinides in our tests, it told rightly whether a magnet has a net moment or is an antiferromagnet in 29 of 41, and gave moments to 30 of 43 that have no magnetic order. Its competing phases and elements may have used any of our builds. Put on one zero, their energies agreed within 0.13 meV per atom in nine of ten, but about one magnetic run in fifty ended in another state."}, "notes": ["The moments are spins alone, and a site's is that within a sphere whose radius is about 0.4 of its atom's shortest bond.", "A label such as S1 counts that element's sites, in the structure's order.", "The values with spin–orbit coupling rest on a further run, with no atom moved and the spins started along c. All the others leave it out.", "Few compounds of Pa have been made, so a missing competing phase is likelier than usual.", "A partly filled 5f shell has several states in r²SCAN, and a calculation can end in one that is up to 0.1 eV per atom above the lowest, with another gap and another ranking of the magnetic orders.", "The moments on protactinium are the spins alone, without the orbital moment, which opposes the spin and is usually as large or larger. The real moments on protactinium, and their order, may be quite different, or they may vanish.", "r²SCAN+rVV10 can give a metal moments that are too large, or that the real one lacks, and can choose the wrong order."], "caution": "Some of these results are doubtful; see the notes after them.", "values": {"magnetic_order": "ferrimagnetic", "kind_of_order_is_decided_in_this_method": false, "net_moment_μB_per_formula_unit": 3.0, "magnetisation_T": 0.23, "site_moments_μB": {"Mn": 3.61, "Pa": -0.86, "S1": 0.05, "S2": 0.04}, "spin_polarisation_at_fermi_level_percent": -100, "whole_band_gap_of_the_insulating_spin_eV": 2.14, "with_spin_orbit": {"sizes_of_spin_moments_μB": {"Mn": 3.6, "Pa": 0.77}, "net_spin_moment_μB_per_formula_unit": 3.06}, "without_it_on_the_same_k_points": {"sizes_of_spin_moments_μB": {"Mn": 3.61, "Pa": 0.86}, "net_spin_moment_μB_per_formula_unit": 3.0}, "list_of_orders": [{"order": "parallel spins on Mn with Pa opposed", "energy_meV_per_magnetic_atom": 0}, {"order": "spins opposed in none of the Mn–Mn pairs at 4.06 Å, none at 5.31 Å and all at 7.48 Å", "energy_meV_per_magnetic_atom": 0.0}, {"order": "spins opposed in none of the Mn–Mn pairs at 4.06 Å, half at 5.31 Å and none at 7.48 Å", "energy_meV_per_magnetic_atom": 43}, {"order": "spins opposed in none of the Mn–Mn pairs at 4.06 Å, half at 5.31 Å and half at 7.48 Å", "energy_meV_per_magnetic_atom": 43}, {"order": "spins opposed in all of the Mn–Mn pairs at 4.06 Å, all at 5.31 Å and half at 7.48 Å (no moment on Pa)", "energy_meV_per_magnetic_atom": 89}]}, "structure": {"cell": {"a": 4.055, "b": 14.394, "c": 10.418}, "sites": [["Rb", "4c", 0, 0.2628, 0.25], ["Mn", "4c", 0, 0.5355, 0.25], ["Pa", "4a", 0, 0, 0], ["S", "4c", 0, 0.9458, 0.25], ["S", "8f", 0, 0.3766, 0.5582]], "relaxed_in": "r²SCAN+rVV10", "starting_structure": "a calculated one from the Alexandria database"}, "ground_state": {"method": "r²SCAN+rVV10", "program": "dft", "energy_above_hull_meV_per_atom": 15}, "notes_on_the_results": {"notes": ["By their coarse meshes of k-points, the list's energies can be several meV off.", "The polarisation is averaged over about 0.1 eV, and is negative since it favours the minority spin.", "The magnetic order is undecided, since the lowest states are too close to rank with confidence. One of them has opposed spins and no net moment, and the values are for another. Spins are opposed in all of the Mn–Pa pairs at 3.34 Å and in none of the Mn–Mn pairs at 4.06 Å. The pairs that S bridges at over 140° are Pa–S–Pa at 5.21 Å (147°), all parallel.", "This is the lowest state found from ten collinear starts. The list's distances and energies, per Mn or Pa atom, are from rougher runs with fewer k-points, on the structure relaxed from parallel spins. With the full k-points, and relaxed only where that promised a gain, the best other state whose large spins aren't parallel lies 0.1 meV per Mn or Pa atom higher. The list leaves out further states, from +43 up.", "It is a half-metal, with its gap in the majority spin. r²SCAN puts the filled 5f levels of protactinium too high and the empty ones too low, which can close a gap, and then makes its magnetic order and spin polarisation unreliable.", "The ground state's bands, in r²SCAN+rVV10, touch or overlap only slightly, and that functional can close a real gap.", "Spin–orbit coupling takes the ground state's density of states at the Fermi level from 0.11 to 0.19 per eV per atom."]}}